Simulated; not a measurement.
{"formula": "CaZn2Ge2", "space_group": "P4/nmm", "property": "orbital make-up of the electronic states", "method": {"name": "r²SCAN, with Löwdin's projections of the states", "program": "our DFT code", "known_error": "In our tests on 61 crystals, our DFT code and VASP agreed within 0.05 eV on a centre and 1 point on a share nine times in ten, but another choice of orbitals often changes a share by 10 to 60% of itself, and typically moves a centre by 0.1 eV, or by 0.3 for an early metal's d and 0.7 for a metal's p."}, "notes": ["Our DFT code projects the states on free atoms' orbitals, made orthogonal by Löwdin's method, and our own script averages over energy, so counts and shares are approximate.", "A shell's centre is the mean energy of the middle 80% of its filled states, over all its element's atoms, and its marks are the means around their 10% and 90% points. Its count includes its share of the bonds, so a formally empty shell has one too.", "In our tests against measurement (in arXiv:1505.05245 and arXiv:2007.11150), r²SCAN put the d states of Zn and Cd 1.6 to 3.2 eV too high.", "Energies are from the Fermi level, and states are counted down to −17 eV. A shell may have gaps between its marks, so its centre is a mean and needn't be a level. Weight in a distant band can pull a mark far out, and the centre too.", "Densities of states are of both spins, and are converged to about 5%, except beside narrow peaks and in dips. Those at the Fermi level are averaged over about 0.1 eV, so beside a steep edge they take in its tail.", "The rest of the states lies in shells that aren't named, such as most elements' outer s, or in no orbital, as between the atoms. Most metals' empty p shells aren't projected on, so their neighbours' counts and shares take in part of that weight.", "The empty d shell of Ca is projected on for the shares, and not for the counts.", "The d shell of Ca is wide enough to take in part of the neighbours' states, so its weight at the Fermi level can be too high."], "values": {"filled_shells": {"Zn 3d": {"electrons_per_atom": 10.0, "centre_eV": -8.01, "lower_mark_eV": -8.3, "upper_mark_eV": -7.6}, "Ge 4s": {"electrons_per_atom": 1.7, "centre_eV": -8.84, "lower_mark_eV": -11.2, "upper_mark_eV": -3.6}, "Ge 4p": {"electrons_per_atom": 3.8, "centre_eV": -3.24, "lower_mark_eV": -7.2, "upper_mark_eV": -1.0}}, "states_at_the_fermi_level_per_eV_per_atom": 0.2, "mean_states_per_eV_per_atom_in_ranges_from_the_fermi_level": {"−1.5 to 0 eV": 0.26, "−0.3 to 0 eV": 0.16, "0 to 0.3 eV": 0.17, "0 to 1.5 eV": 0.29}, "shares_at_the_fermi_level_percent": {"Ge 4p": 65, "Ca 3d": 13, "Ge 4s": 8, "Zn 3d": 2, "the rest": 12}, "states_at_the_fermi_level_per_eV_per_atom_of_its_element": {"Ca 3d": 0.13, "Zn 3d": 0.012, "Ge 4s": 0.04, "Ge 4p": 0.33}}, "structure": {"origin_choice": 2, "cell": {"a": 4.244, "c": 10.61}, "sites": [["Ca", "2c", 0.25, 0.25, 0.2487], ["Zn", "2a", 0.75, 0.25, 0], ["Zn", "2c", 0.25, 0.25, 0.6357], ["Ge", "2b", 0.75, 0.25, 0.5], ["Ge", "2c", 0.25, 0.25, 0.8631]], "relaxed_in": "r²SCAN", "starting_structure": "a calculated one from the Alexandria database"}, "ground_state": {"method": "r²SCAN", "program": "our DFT code", "energy_above_hull_meV_per_atom": 17, "magnetic_order": "none"}, "notes_on_the_results": {"notes": ["Within 1.5 eV of the Fermi level the density of states, per eV and atom and averaged over about 0.1 eV, is highest (0.62) at +1.40 eV. Within 1.5 eV of the Fermi level it is lowest (0.11) at +0.35 eV."]}, "run_times": {"this_property": ["Our DFT code, r²SCAN single point with density of states, 2 runs (10 atoms, 324 k-points, 1,792-point k-mesh for the density of states): 17 to 19 s each on 16 vCPUs (AMD EPYC).", "Of these, the runs added for the analysis of the shells (methods run: r²SCAN) used 4.5 vCPU-minutes.", "Of these, the runs added for the analysis of the Fermi level (methods run: r²SCAN) used 5.1 vCPU-minutes.", "A calculation may also rest on runs that weren't added for it."]}}